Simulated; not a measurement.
{"property": "cleavage", "host": "Zn", "host_structure": "hcp", "plane": "(0 0 0 1)", "series": ["The cleavage of hcp Zn", "The cleavage of hcp crystals on (0 0 0 1)"], "definition": "The work of separation is the energy to part the crystal at a cut, per unit area, and so is the sum of the two new faces' energies. The rigid one moves the two sides apart with no atom relaxed, and the traction is its slope with the opening. The cut is the one with the lowest relaxed work that was found in the plane's own cell, and the lowest work also counts any wider cell that was searched. Griffith's toughness is the stress intensity at which a sharp mode-I crack on this plane releases the lowest work, by anisotropic elasticity in plane strain. It is given as a range over the directions of the crack's front. It leaves out lattice trapping and plastic flow, so a ductile metal's real toughness is far higher. The z axis is the plane's normal, so a slab's upper face is (0 0 0 1).", "method": "r²SCAN in VASP 6.6.1 (a patched build), on 8 atoms that are 19.7 Å thick, in a cell of 2.61 × 2.61 Å at 60°, with about 12.5 Å of vacuum once they're apart. The learned potential PET-MAD ranked 1 cut of the plane's own cell, and searched the lowest for other forms, in 32 relaxations from shakes and bursts of heat. It searched 1 doubled cell and the 2×2 one likewise, for reconstructions and stepped cuts, in 179 more. r²SCAN then relaxed the starts that are listed, and every value and structure here is DFT's. No atom was added or removed, and a reconstruction of a longer period would be missed. Proposed forms in which a layer peels off, or a whole dense plane of a clean face slides onto other sites, were left out, since in a metastable crystal they begin another phase. The slab's middle, with 2 of its atoms, was held as in the crystal. The rest was relaxed on 289 k-points, and the energy is on 867 k-points, with Methfessel–Paxton smearing of 0.4 eV and, where its faces differ, a dipole correction. A relaxation had that only if the slab has a gap and its two vacuum levels differ by over 1 eV. The closed cell has the same points in the plane, and its cut was opened by lengthening its third vector, with fewer points along that as it opens, which can move the curve's tail by up to 3% of the work. All values are from plane waves to 600 eV and the PAW dataset Zn_GW. Stresses were corrected for the basis's Pulay stress. The clean cells were run without spin. PBEsol, RPBE and r²SCAN+rVV10 repeated the key energies, and the traction at r²SCAN's peak, as single points on its structures, strained to their own lattices, but for r²SCAN+rVV10, which is on r²SCAN's. The other functionals had the starting moments of r²SCAN's magnetic states, and tried no others. Bader's charges are from critic2. Neighbours are listed out to 3.18 Å, or to 1.22 times the nearest one's distance if that is more, and gaps are those on the k-mesh. There is no spin–orbit coupling, zero-point motion or temperature.", "known_errors": "The main method missed its check against published measurements, most of them taken from abstracts or at second hand: Griffith's toughness was off by 64% (1.3 MPa√m) at the median of 12 measured planes of metallic crystals, and too low in 9, as plastic flow adds to the real one, and the order was right in 60% of the pairs whose measurements differ by over 30%. The plane of lowest toughness was one that is seen to cleave most readily in 36 of 47 crystals. In a sample of planes, a finer k-mesh or a thicker slab moved the work by under 1%, but by 3% where a face reconstructs deeply. Single points in a second code, our DFT code, on the same structures gave most works within 2%, and all within about 4%. With dispersion a slab still attracts its images: twice the vacuum raised such functionals' works by up to 0.013 J/m², which is 3% of a layered crystal's. A harder search of the wider cells was then added wherever a wider form competes, except in metallic elements, but such a plane may have a still lower one. The traction is that of the cut of the lowest rigid work, and on the learned potential another cut's peak is over 10% lower in 4% of planes.", "rigid_work_of_separation_J_per_m2": {"r2SCAN": 0.72, "PBEsol": 0.926, "RPBE": 0.396, "r2SCAN+rVV10": 1.167}, "relaxed_work_of_separation_J_per_m2": {"r2SCAN": 0.709, "PBEsol": 0.931, "RPBE": 0.381, "r2SCAN+rVV10": 1.12}, "agreement_on_the_lowest_work": "The methods span 0.739 J/m², or 94% of their mean size.", "peak_traction_GPa": {"r2SCAN": 4.1, "PBEsol": 6.04, "RPBE": 3.25, "r2SCAN+rVV10": 5.46}, "agreement_on_the_traction": "The methods span 2.79 GPa, or 59% of their mean size.", "opening_at_the_peak_r2SCAN_ang": 0.45, "Griffith_toughness_r2SCAN_MPa_sqrt_m": [0.223, 0.223], "stiffness_along_the_normal_r2SCAN_GPa": 60, "cut": {"bonds_broken_in_the_cell": "3 Zn–Zn of 2.88 Å", "outermost_atoms": "1 Zn on both faces", "gap_between_its_atomic_planes_ang": 2.46, "bonds_broken_per_nm2": 50.9, "rigid_work_per_broken_bond_r2SCAN_eV": 0.09}, "perfect_crystal_r2SCAN": {"space_group": "P6_3/mmc (194)", "conventional_cell_to_which_the_indices_refer": {"a_ang": 2.608, "c_ang": 4.92, "gamma": 120.0}, "atoms": [{"element": "Zn", "neighbours_ang": "6 Zn at 2.608, 6 Zn at 2.884", "bader_charge_e": 0.0}]}, "rigid_opening_r2SCAN": {"columns": ["opening_ang", "energy_J_per_m2", "traction_GPa"], "rows": ["0 | 0.0 | 0.22", "0.15 | 0.023 | 2.74", "0.3 | 0.074 | 3.78", "0.45 | 0.133 | 4.1", "0.6 | 0.193 | 3.99", "0.8 | 0.273 | 3.84", "1.05 | 0.365 | 3.48", "1.4 | 0.467 | 2.71", "1.9 | 0.582 | 2.11", "2.6 | 0.672 | 1.38", "3.6 | 0.714 | 0.21", "apart | 0.72 | –"]}, "starts_on_the_coarser_mesh_r2SCAN": [{"start": "the rigid cut", "work_J_per_m2": 0.71, "ended": "as the one given"}, {"start": "a shake of the best", "work_J_per_m2": 0.71}, {"start": "the potential's lowest", "cells": 2, "work_J_per_m2": 0.71}], "relaxed_slab_r2SCAN": {"work_function_eV": 4.2, "outermost_atoms_of_either_face": [{"element": "Zn", "depth_ang": 0.0, "moved_outwards_ang": -0.14, "moved_sideways_ang": 0.0, "neighbours_ang": "6 Zn at 2.608, 3 Zn at 2.876", "bader_charge_e": 0.02}, {"element": "Zn", "depth_ang": 2.45, "moved_outwards_ang": -0.13, "moved_sideways_ang": 0.0, "neighbours_ang": "6 Zn at 2.608, 3 Zn at 2.818, 3 Zn at 2.876", "bader_charge_e": -0.02}], "structure": {"cell_ang": [[2.608, 0.0, 0.0], [1.304, 2.259, 0.0], [0.0, 0.0, 29.7]], "atoms_ang": ["Zn -1.304 -0.753 6.388", "Zn -1.304 0.753 8.837", "Zn -1.304 -0.753 11.219", "Zn -1.304 0.753 13.630", "Zn -1.304 -0.753 16.090", "Zn -1.304 0.753 18.500", "Zn -1.304 -0.753 20.882", "Zn -1.304 0.753 23.332"]}}, "run_times": ["r²SCAN relaxation of the crystal, in VASP (2 atoms): 1,087 s on 16 vCPUs (AMD EPYC).", "a search of cuts and their faces on the learned potential PET-MAD (8 atoms): 88 s on 16 vCPUs (AMD EPYC).", "r²SCAN relaxation of a slab, in VASP, 3 runs (8 to 16 atoms): 298 to 2,036 s each on 16 vCPUs (AMD EPYC).", "r²SCAN relaxation of a slab, from a shake, in VASP (8 atoms): 1,107 s on 16 vCPUs (AMD EPYC).", "r²SCAN single point of the closed cell, in VASP (8 atoms): 270 s on 16 vCPUs (Intel Xeon).", "r²SCAN single point of a slab, in VASP, 2 runs (8 atoms): 152 to 304 s each on 16 vCPUs (AMD EPYC).", "r²SCAN single point of a partly opened cut, in VASP, 10 runs (8 atoms): 413 to 1,045 s each on 16 vCPUs (AMD EPYC, Intel Xeon).", "PBEsol relaxation of the crystal, in VASP (2 atoms): 265 s on 16 vCPUs (AMD EPYC).", "PBEsol single point of the closed cell, in VASP (8 atoms): 104 s on 16 vCPUs (AMD EPYC).", "PBEsol single point of a slab, in VASP, 2 runs (8 atoms): 93 to 175 s each on 16 vCPUs (AMD EPYC, Intel Xeon).", "PBEsol single point of a partly opened cut, in VASP (8 atoms): 271 s on 16 vCPUs (AMD EPYC).", "RPBE relaxation of the crystal, in VASP (2 atoms): 207 s on 16 vCPUs (AMD EPYC).", "RPBE single point of the closed cell, in VASP (8 atoms): 150 s on 16 vCPUs (AMD EPYC).", "RPBE single point of a slab, in VASP, 2 runs (8 atoms): 100 to 154 s each on 16 vCPUs (AMD EPYC).", "RPBE single point of a partly opened cut, in VASP (8 atoms): 185 s on 16 vCPUs (AMD EPYC).", "r²SCAN+rVV10 single point of the closed cell, in VASP (8 atoms): 312 s on 16 vCPUs (Intel Xeon).", "r²SCAN+rVV10 single point of a slab, in VASP, 2 runs (8 atoms): 217 to 322 s each on 16 vCPUs (AMD EPYC).", "r²SCAN+rVV10 single point of a partly opened cut, in VASP (8 atoms): 574 s on 16 vCPUs (AMD EPYC).", "a search of faces in a wider cell on the learned potential PET-MAD, 2 runs (16 to 32 atoms): 83 to 476 s each on 16 vCPUs (AMD EPYC, Intel Xeon).", "r²SCAN phonons and stiffness of the unstrained crystal, in VASP (36 atoms): 9,458 s on 32 vCPUs (Intel Xeon)."]}